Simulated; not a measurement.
{"film": "amorphous In–Zn oxide (In:Zn = 1:5)", "defect": "one added H", "method": "Plane-wave PAW DFT in VASP 6.6.1, with the potentials In_d, Ga_d_GW, Zn, O and H, at 450 eV, in a periodic amorphous cell of about 72 metal atoms, made self-consistent at the one k-point (¼, ¼, ¼). Each run begins with a rough one in PBEsol, which in a charged cell gives a BRMIX warning, as it starts from neutral atoms. Every run is a single point at a structure that r²SCAN relaxed in our DFT code, in a cell that a learned potential had quenched. A defect's structure is a minimum from a search about one site. It needn't be the lowest there, nor its charge the stable one. The cell has one defect for about 100 O, and a uniform background cancels any charge. Its O are matched to the perfect film's by the least movement, which also names any vacant site, and a distance from the defect is from the nearest of that site and its H. r²SCAN and LAK are meta-GGAs, and HSE06 is a screened hybrid. A quadrupole coupling, as NMR sees it, is C_Q = eQV_zz/h, where V_zz is the largest principal value in size of the electric field gradient at the nucleus, with the atoms at rest and no spin. η is that tensor's asymmetry, from 0 to 1, and near 1 the sign of C_Q means little. Q is 2.85783 for ²H, −25.58 for ¹⁷O, 772 for ¹¹⁵In, 107 for ⁷¹Ga and 122 for ⁶⁷Zn, in mb (Pyykkö, Mol. Phys. 116, 1328, 2018), the last good to 8%. The cores are frozen, so their polarisation is left out. The atoms described are any H, any hydroxyl's O, the nearest metal to any H on metal and, where electrons are trapped, the nearby metal or pair of metals whose spheres gain most s electrons in r²SCAN. Beside an H, those must also match the metals that hold the electrons in our DFT code. If that leaves no O or no metal, the most changed one is added, which is that within 4 Å whose 1s level the defect moves most, up or down. In, Ga and Zn count as bonded to O within 2.65, 2.35 and 2.5 Å, and to H within 2.45, 2.2 and 2.25, and H to O within 1.3.", "film's_making": "The film is modelled by 6 cubic, periodic and stoichiometric cells of 150 atoms, with no surface and no hydrogen of their own. A learned potential cooled each from a melt, at 30 K/ps from 1,900 to 700 K, at no pressure. Most compositions were cooled more slowly, but those like this one then tend to crystallise. 2 more of this film's cells were dropped for beginning to crystallise. r²SCAN relaxed the cells to zero pressure, though a cube keeps a shear stress of about 1 GPa, and aged them: it put a vacancy (neutral, and +2) or a proton at each O, or a hydride beside each metal atom, relaxed, undid that and relaxed again, and kept any form that was over 0.04 eV lower with no O–O or metal–metal bond. A wider search can still find lower ones. A sputtered or ALD film isn't made so, and its structure may differ.", "known_errors": "Against PySCF's r²SCAN with all electrons in 11 small molecules, the gradients at In, Ga and Zn were on average 10 to 12% too small with the usual potentials, and 2 to 4% with semicore ones, which free the next s and p shells. With either they were about 4% too small at O, and 3% too large at H. In four cells of amorphous InGaZnO₄, semicore potentials raised In's by 10%, Ga's by 9% and Zn's by 4%. No value here is corrected for that. In five defects' cells with the usual potentials, a cutoff of 600 eV or four k-points moved an element's in r²SCAN by under 1% on average. No larger cell was tried, and no second code has repeated a film.", "lab_check": "Against seven measured couplings of Zn, Ga and O in crystalline oxides and hydroxides, r²SCAN's median miss was 20%, which misses our bar of 15%, LAK's 20% and HSE06's 18%. r²SCAN's were 20 to 26% too small at three Ga, 43% at the one Zn, and up to 17% too large at three O. With semicore potentials, which we tried afterwards, its median miss was 18%. We found none at In or H, or in a film.", "series": "Quadrupole couplings: added H atoms in amorphous In–Zn oxide (In:Zn = 1:5)", "cell": {"name": "cell 3, site 78", "atoms_with_no_defect": "In12 Zn60 O78", "side_Å": 12.24, "film's_density_g/cm³": 5.92}, "charge": "−1", "hydrogen_is": "H on metal", "atoms_within_4_Å_of_the_defect_or_described_below,_by_their_numbers_in_this_cell,_xyz_in_Å": "H 150: 0.00 0.00 0.00; Zn 35: -0.75 -0.62 1.34; Zn 18: 0.71 -1.12 -1.16; Zn 27: -0.17 1.96 -1.03; O 87: 0.41 0.60 -2.28; O 77: 0.87 -0.07 2.39; O 142: -2.52 0.07 0.62; Zn 29: 2.27 -0.73 1.28; Zn 37: -2.37 -0.71 -1.13; O 78: 0.96 2.55 0.57; O 131: -1.11 -2.14 -1.40; O 82: 1.58 -2.39 0.22; O 132: 2.87 0.09 -0.36; Zn 54: 0.39 1.88 2.40; O 122: -1.15 -2.44 1.79; O 92: -2.15 2.32 -0.86; Zn 12: -2.75 2.05 0.97; In 7: 2.98 2.05 0.04; O 138: -1.61 1.96 2.60; O 95: 1.99 -1.65 -2.61; Zn 50: -1.92 -3.17 0.08; Zn 48: -0.96 0.36 -3.64; Zn 17: 0.43 -3.58 1.24; Zn 44: 2.10 1.22 -3.08; O 99: -2.75 0.02 -2.88", "about_this_form": ["This form came from a search for H on metal, which usually isn't the lowest at this charge: in r²SCAN a hydroxyl beside a metal–metal bond is often lower."], "nuclei": [{"nucleus": "²H of atom 150", "is": "an H on metal", "neighbours_(and_how_many_O_each_metal_has)": "Zn at 1.66 Å (3 O), Zn at 1.76 Å (4 O), Zn at 2.22 Å (4 O); nearest O at 2.39 and 2.55 Å", "C_Q_MHz": {"r²SCAN": 0.048, "LAK": 0.049, "HSE06": 0.049}, "η": {"r²SCAN": 0.62, "LAK": 0.61, "HSE06": 0.66}}, {"nucleus": "¹⁷O of atom 77", "is": "the most changed O within 4 Å", "neighbours_(and_how_many_O_each_metal_has)": "Zn at 1.91 Å (4 O), Zn at 1.94 Å (4 O), Zn at 2.00 Å (4 O), Zn at 2.01 Å (3 O)", "from_the_defect_Å": 2.55, "in_the_perfect_film": "Zn at 1.91 Å (3 O), Zn at 1.92 Å (4 O), Zn at 2.00 Å (4 O), Zn at 2.03 Å (4 O)", "moved_from_there_Å": 0.11, "in_the_perfect_film_in_r²SCAN": {"C_Q_MHz": -2.62, "η": 0.18}, "C_Q_MHz": {"r²SCAN": -2.62, "LAK": -2.51, "HSE06": -2.7}, "η": {"r²SCAN": 0.2, "LAK": 0.2, "HSE06": 0.23}}, {"nucleus": "⁶⁷Zn of atom 35", "is": "the nearest metal to an H on metal", "neighbours": "O at 1.92, 2.01 and 2.03 Å; H at 1.66 Å; nearest metal Zn at 2.94 Å", "from_the_defect_Å": 1.66, "in_the_perfect_film": "O at 1.89, 1.91 and 1.92 Å; nearest metal Zn at 2.84 Å", "moved_from_there_Å": 0.35, "in_the_perfect_film_in_r²SCAN": {"C_Q_MHz": 53.2, "η": 0.07}, "C_Q_MHz": {"r²SCAN": 30.7, "LAK": 31.3, "HSE06": 31.0}, "η": {"r²SCAN": 0.32, "LAK": 0.33, "HSE06": 0.34}}], "other_atoms_within_4_Å": {"columns": "the atom (and its neighbours), its distance from the defect in Å, C_Q in MHz in the perfect film in r²SCAN, the same here in r²SCAN, LAK and HSE06, and η here in r²SCAN", "rows": ["Zn 18 (4 O and 1 H, was 4 O) 1.76 21.8 18.1 18.8 18.9 0.20", "Zn 27 (4 O and 1 H, was 4 O) 2.22 14.7 14.5 14.8 14.8 0.95", "O 87 (Zn4) 2.39 -0.88 -1.49 -1.50 -1.54 0.84", "O 142 (Zn4) 2.59 2.78 2.18 2.17 2.14 0.82", "Zn 29 (4 O) 2.71 21.9 21.2 21.8 21.7 0.79", "Zn 37 (4 O) 2.72 42.1 44.4 45.4 45.1 0.22", "O 78 (InZn3) 2.79 1.33 1.31 1.27 1.37 0.64", "O 131 (Zn4) 2.79 1.75 1.43 1.37 1.48 0.62", "O 82 (Zn4) 2.87 2.57 2.30 2.16 2.37 0.33", "O 132 (InZn2) 2.89 4.26 4.62 4.25 4.85 0.28", "Zn 54 (4 O) 3.07 10.6 -6.5 -6.6 -6.6 0.82", "O 122 (Zn4) 3.24 1.44 -1.70 -1.60 -1.74 0.48", "O 92 (Zn4) 3.27 2.87 2.61 2.47 2.67 0.55", "Zn 12 (4 O, was 5 O) 3.57 -21.4 -15.1 -15.4 -15.6 0.50", "In 7 (5 O) 3.62 -183 -184 -181 -193 0.74", "O 138 (Zn4) 3.64 2.40 2.20 2.13 2.27 0.95", "O 95 (Zn4) 3.68 -2.26 -2.16 -2.04 -2.25 0.91", "Zn 50 (4 O) 3.71 17.1 16.7 17.1 17.1 0.74", "Zn 48 (4 O) 3.78 6.4 9.9 10.1 10.1 0.78", "Zn 17 (4 O) 3.81 17.3 17.3 17.7 17.6 0.05", "Zn 44 (4 O) 3.92 30.4 34.4 35.2 34.6 0.27", "O 99 (Zn4) 3.98 -2.16 -2.05 -2.01 -2.08 0.38"]}, "run_times": ["r²SCAN ground state, with core levels and field gradients, in VASP, 2 runs (150 to 151 atoms): 354 to 383 s each on 16 vCPUs (AMD EPYC, Intel Xeon).", "LAK ground state, with core levels and field gradients, in VASP (151 atoms): 479 s on 16 vCPUs (AMD EPYC).", "HSE06 ground state, with core levels and field gradients, in VASP (151 atoms): 2,493 s on 16 vCPUs (AMD EPYC)."]}